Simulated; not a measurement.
{"formula": "PdGa2Br8", "space_group": "C2/m", "property": "Bader charges", "method": {"name": "r²SCAN+rVV10, with Bader's analysis of the density", "program": "our DFT code", "known_error": "In our tests on over 100 crystals, our DFT code's and VASP's mean charges of an element differed by 0.01 e in the median, and by about 0.3 e at most, in perchlorates, where our DFT code's match a calculation with all the electrons."}, "notes": ["Sites are numbered by element in the order of the structure's list, and are given only where an element's atoms differ by 0.05 e or more.", "A Bader charge is not an oxidation state: in a salt it's usually smaller, and in an alloy it also counts how the atoms share the space.", "Our own script averages the atoms' charges, and gives any maximum of the density on a bond between two like atoms of a non-metal or metalloid to those atoms."], "caution": "The crystal's structure or ground state is in some doubt; see the notes after the results.", "values": {"mean_charges_e": {"Pd": 0.5, "Ga": 1.39, "Br": -0.41}, "charges_of_unlike_sites_e": {"Br1": -0.49, "Br2": -0.48, "Br3": -0.33}, "mean_basin_volumes_Å3": {"Pd": 18.8, "Ga": 12.8, "Br": 36.8}}, "structure": {"cell": {"a": 12.584, "b": 7.721, "c": 7.033, "beta": 94.17}, "sites": [["Pd", "2a", 0, 0, 0], ["Ga", "4i", 0.2117, 0, 0.3354], ["Br", "4i", 0.1604, 0, 0.6419], ["Br", "4i", 0.3904, 0, 0.3084], ["Br", "8j", 0.1183, 0.2232, 0.1482]], "relaxed_in": "r²SCAN+rVV10", "starting_structure": "a measured one from the Crystallography Open Database"}, "ground_state": {"method": "r²SCAN+rVV10", "program": "our DFT code", "energy_above_hull_meV_per_atom": 1, "magnetic_order": "none"}, "notes_on_the_results": {"notes": ["The remaining notes are on the crystal's structure and ground state.", "Its volume ends 7% smaller than in the measured structure from which it began. The calculation leaves out thermal and zero-point expansion.", "In our tests on crystals of molecules, so narrow a gap in r²SCAN+rVV10 was typically 25 to 40% narrower than HSE06's."]}, "run_times": {"this_property": ["Our DFT code, r²SCAN+rVV10 single point with Bader charges (11 atoms, 135 k-points): 15 s on 16 vCPUs (AMD EPYC)."]}}